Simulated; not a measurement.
{"material": "amorphous Hf₀.₉Al₀.₁O₁.₉₅ on monolayer WSe₂", "family": "amorphous insulators on monolayer channels", "design": {"channel": "WSe2", "host": "Hf", "guest": "Al", "share": 0.1, "nitrogen": 0}, "what": "one cell of amorphous Hf₀.₉Al₀.₁O₁.₉₅", "formula": "Al4Hf31O68", "method": "Quenched from the melt with the learned potential PET-MAD, which also gave the vibrations, and relaxed with its cell in r²SCAN (our DFT code). The gap with vibrations is from one snapshot, so its difference from the gap at rest is noisy. A gap is at Γ. It passes over one filled level for every 20 anions, and up to as many empty ones that are spread over fewer than ten atoms. The optical permittivity is from r²SCAN in VASP.", "check_against_measurements": {"summary": "This method failed its check, against 20 barriers for holes by photoemission on MoS₂ and WS₂ of one or more layers. A change of insulator was 1.31 eV off (root mean square), where 0.5 was allowed and predicting no change gives 1.28. The values were 1.0 eV off, and the worst, one each of TiO₂ and ZnO, 2.5 eV. Three changes of channel on silica were 0.95 eV off, against 0.57. Six conduction edges by internal photoemission were from 0.4 eV too low to 1.4 eV too high. These figures are from before hydrogen was tethered to the anions in the melt. The channel's gap, which the barrier for electrons subtracts, is unchecked, as are the density, the permittivity and the bonds.", "properties": {}}, "caveats": ["By our own rule, a cell is partly crystallised if its cations' strongest Bragg peak is over half a perfect crystal's. Glassy ones have 0.15 to 0.4 of it, and some lie between.", "The hybrid's gaps of these glasses can miss those of real films by about 2 eV either way. Silica's is 9.9 eV against a measured 8.9 (Afanas'ev and Stesmans, 2000)."], "quench_ps": 14.4, "partly_crystallised": false, "density_g_cm3": 8.435, "optical_permittivity_zz": 3.957, "gap_ev": {"r2scan": 4.796, "hse06": 5.893, "dielectric_dependent_pbe0": 6.679, "dielectric_dependent_pbe0_with_vibrations": 6.128}, "cations": {"Al": {"anions_around": 4.0, "median_bond_angstrom": 1.757}, "Hf": {"anions_around": 6.387, "median_bond_angstrom": 2.103}}, "largest_force_left_ev_angstrom": 0.051, "structure_from_learned_potential": {"lattice_angstrom": [[10.975, 0.0, 0.0], [0.0, 10.975, 0.0], [0.0, 0.0, 10.975]], "sites_fractional": [["Al", 0.7032, 0.7937, 0.4647], ["O", 0.0029, 0.3124, 0.2503], ["Hf", 0.4026, 0.6845, 0.0294], ["Hf", 0.7114, 0.4913, 0.372], ["Hf", 0.812, 0.6179, 0.8469], ["Hf", 0.9385, 0.2899, 0.4335], ["O", 0.3404, 0.6717, 0.5673], ["O", 0.8791, 0.4602, 0.4683], ["O", 0.3218, 0.1404, 0.8843], ["O", 0.7123, 0.7794, 0.8543], ["O", 0.0666, 0.9307, 0.3263], ["O", 0.1523, 0.8923, 0.6125], ["Hf", 0.1577, 0.4237, 0.295], ["O", 0.3879, 0.6409, 0.2093], ["Hf", 0.7389, 0.0817, 0.9971], ["O", 0.2096, 0.9153, 0.8595], ["O", 0.9175, 0.141, 0.9543], ["Hf", 0.7389, 0.3565, 0.7103], ["O", 0.2634, 0.3869, 0.9014], ["Hf", 0.4837, 0.285, 0.5544], ["Al", 0.7415, 0.1869, 0.2736], ["Hf", 0.2809, 0.7999, 0.7013], ["O", 0.8673, 0.1231, 0.3507], ["O", 0.2852, 0.5276, 0.3844], ["O", 0.7523, 0.3099, 0.3703], ["O", 0.1322, 0.4222, 0.7142], ["Hf", 0.4545, 0.4665, 0.2353], ["O", 0.098, 0.158, 0.754], ["O", 0.5301, 0.5523, 0.3792], ["O", 0.6134, 0.0961, 0.2421], ["O", 0.7468, 0.924, 0.0913], ["Hf", 0.3854, 0.9586, 0.9392], ["O", 0.7765, 0.6561, 0.0322], ["O", 0.6274, 0.4223, 0.1989], ["Hf", 0.0827, 0.0649, 0.9177], ["Hf", 0.1369, 0.5209, 0.8784], ["O", 0.2972, 0.3676, 0.1833], ["O", 0.734, 0.6411, 0.4972], ["O", 0.7524, 0.9097, 0.3592], ["Hf", 0.3983, 0.6942, 0.3915], ["Hf", 0.26, 0.286, 0.7367], ["O", 0.2436, 0.7918, 0.3333], ["Hf", 0.0665, 0.7363, 0.3372], ["O", 0.4311, 0.9456, 0.2645], ["O", 0.4466, 0.3084, 0.7529], ["Hf", 0.0981, 0.7989, 0.9864], ["O", 0.108, 0.3742, 0.4603], ["O", 0.5489, 0.0466, 0.9891], ["O", 0.6032, 0.1692, 0.6621], ["O", 0.3797, 0.9099, 0.567], ["Hf", 0.2366, 0.952, 0.2188], ["Hf", 0.2285, 0.0312, 0.5257], ["O", 0.3068, 0.8487, 0.0759], ["O", 0.1874, 0.6446, 0.7375], ["O", 0.2646, 0.0829, 0.3543], ["O", 0.9877, 0.6411, 0.9223], ["O", 0.1239, 0.2121, 0.0252], ["Hf", 0.8252, 0.8961, 0.7528], ["O", 0.3174, 0.1563, 0.6135], ["O", 0.1112, 0.9672, 0.0767], ["O", 0.9703, 0.9052, 0.8807], ["Hf", 0.2146, 0.5265, 0.5721], ["Hf", 0.5392, 0.9956, 0.6076], ["O", 0.7319, 0.0292, 0.8262], ["O", 0.8328, 0.4284, 0.0272], ["O", 0.7828, 0.2164, 0.123], ["O", 0.6904, 0.2624, 0.8797], ["O", 0.682, 0.8797, 0.6022], ["O", 0.4068, 0.7858, 0.8634], ["Hf", 0.9061, 0.6154, 0.561], ["O", 0.0531, 0.124, 0.5026], ["Hf", 0.6043, 0.9059, 0.2369], ["Al", 0.981, 0.1379, 0.6479], ["O", 0.0566, 0.4468, 0.0378], ["Hf", 0.9267, 0.5785, 0.1158], ["O", 0.5558, 0.7909, 0.0888], ["Hf", 0.5276, 0.173, 0.8391], ["O", 0.2223, 0.6491, 0.9816], ["O", 0.6741, 0.4924, 0.8422], ["O", 0.4556, 0.31, 0.3603], ["Hf", 0.436, 0.1371, 0.2938], ["O", 0.4941, 0.2841, 0.0099], ["O", 0.0793, 0.6282, 0.495], ["Hf", 0.9563, 0.2901, 0.0707], ["O", 0.0637, 0.5675, 0.2552], ["O", 0.3309, 0.3877, 0.5873], ["O", 0.0149, 0.7516, 0.1446], ["O", 0.9204, 0.7822, 0.4504], ["O", 0.8168, 0.5787, 0.2586], ["O", 0.8646, 0.4942, 0.7106], ["O", 0.8817, 0.7245, 0.707], ["Al", 0.6968, 0.791, 0.013], ["O", 0.9027, 0.999, 0.6203], ["O", 0.8768, 0.2557, 0.6214], ["Hf", 0.9239, 0.9719, 0.4308], ["O", 0.6301, 0.3958, 0.5736], ["O", 0.3323, 0.1029, 0.1299], ["O", 0.5604, 0.7916, 0.385], ["Hf", 0.6389, 0.4075, 0.0092], ["O", 0.5028, 0.1082, 0.4649], ["O", 0.4921, 0.5249, 0.0358], ["Hf", 0.3081, 0.2617, 0.0312], ["O", 0.4715, 0.0012, 0.7741]]}, "structure_after_r2scan": {"lattice_angstrom": [[10.867, -0.223, -0.028], [-0.223, 11.141, -0.033], [-0.028, -0.033, 10.946]], "sites_fractional": [["Al", 0.702, 0.7932, 0.4619], ["O", 0.999, 0.3139, 0.2502], ["Hf", 0.4019, 0.6822, 0.0284], ["Hf", 0.7091, 0.4899, 0.3723], ["Hf", 0.8106, 0.6192, 0.8431], ["Hf", 0.9338, 0.2961, 0.4378], ["O", 0.341, 0.6741, 0.5639], ["O", 0.8751, 0.4613, 0.4721], ["O", 0.3157, 0.1376, 0.8927], ["O", 0.7115, 0.776, 0.8539], ["O", 0.0674, 0.9292, 0.3216], ["O", 0.1541, 0.885, 0.6098], ["Hf", 0.1525, 0.4283, 0.2911], ["O", 0.3848, 0.6381, 0.2056], ["Hf", 0.7382, 0.08, 0.9885], ["O", 0.2101, 0.9115, 0.8546], ["O", 0.9178, 0.1435, 0.9425], ["Hf", 0.7381, 0.3536, 0.711], ["O", 0.2562, 0.3839, 0.9039], ["Hf", 0.4808, 0.2869, 0.5564], ["Al", 0.7486, 0.1823, 0.2756], ["Hf", 0.2824, 0.796, 0.697], ["O", 0.8676, 0.1248, 0.363], ["O", 0.2861, 0.5268, 0.3837], ["O", 0.7521, 0.3107, 0.3634], ["O", 0.1292, 0.4192, 0.7117], ["Hf", 0.4513, 0.4679, 0.2352], ["O", 0.1022, 0.1572, 0.7535], ["O", 0.5295, 0.5538, 0.3773], ["O", 0.6175, 0.0917, 0.2492], ["O", 0.7475, 0.9258, 0.0847], ["Hf", 0.3845, 0.9541, 0.9357], ["O", 0.7751, 0.654, 0.0311], ["O", 0.6237, 0.425, 0.1987], ["Hf", 0.0829, 0.0636, 0.9178], ["Hf", 0.133, 0.5177, 0.8758], ["O", 0.2899, 0.3748, 0.1807], ["O", 0.7331, 0.6433, 0.494], ["O", 0.7578, 0.9068, 0.3562], ["Hf", 0.3954, 0.6932, 0.3874], ["Hf", 0.2579, 0.2916, 0.7374], ["O", 0.243, 0.7892, 0.3317], ["Hf", 0.0631, 0.737, 0.3353], ["O", 0.433, 0.9439, 0.2579], ["O", 0.4464, 0.3157, 0.7584], ["Hf", 0.1028, 0.7981, 0.9841], ["O", 0.1055, 0.3796, 0.4595], ["O", 0.5467, 0.0522, 0.9924], ["O", 0.6055, 0.1824, 0.6708], ["O", 0.387, 0.9163, 0.5752], ["Hf", 0.2378, 0.9505, 0.2196], ["Hf", 0.2329, 0.0308, 0.536], ["O", 0.302, 0.8452, 0.0734], ["O", 0.1864, 0.6398, 0.7336], ["O", 0.275, 0.0678, 0.3659], ["O", 0.9871, 0.6377, 0.9199], ["O", 0.1195, 0.209, 0.0326], ["Hf", 0.8251, 0.894, 0.7509], ["O", 0.3242, 0.1624, 0.6187], ["O", 0.1163, 0.9679, 0.0721], ["O", 0.9692, 0.9055, 0.8807], ["Hf", 0.2128, 0.5245, 0.5693], ["Hf", 0.5497, 0.0034, 0.6155], ["O", 0.727, 0.0231, 0.8174], ["O", 0.8277, 0.4242, 0.0363], ["O", 0.7907, 0.2028, 0.1247], ["O", 0.69, 0.261, 0.8866], ["O", 0.6809, 0.8794, 0.5992], ["O", 0.4076, 0.7881, 0.8601], ["Hf", 0.9052, 0.6189, 0.5598], ["O", 0.0623, 0.121, 0.5056], ["Hf", 0.6062, 0.9059, 0.2342], ["Al", 0.9829, 0.1392, 0.6462], ["O", 0.0533, 0.4462, 0.0352], ["Hf", 0.925, 0.5758, 0.1146], ["O", 0.5562, 0.7895, 0.0862], ["Hf", 0.5191, 0.1807, 0.8452], ["O", 0.2219, 0.6471, 0.9764], ["O", 0.6748, 0.4866, 0.8396], ["O", 0.4519, 0.3078, 0.3608], ["Hf", 0.4431, 0.1335, 0.3003], ["O", 0.49, 0.2869, 0.0131], ["O", 0.0789, 0.6273, 0.491], ["Hf", 0.9547, 0.288, 0.0691], ["O", 0.0656, 0.5702, 0.2505], ["O", 0.3312, 0.3916, 0.5886], ["O", 0.0182, 0.751, 0.1414], ["O", 0.9233, 0.7848, 0.4532], ["O", 0.8204, 0.5802, 0.2619], ["O", 0.8672, 0.4961, 0.7111], ["O", 0.88, 0.7261, 0.7054], ["Al", 0.6998, 0.7882, 0.0126], ["O", 0.9042, 0.9995, 0.6203], ["O", 0.8802, 0.2553, 0.6228], ["Hf", 0.9292, 0.9722, 0.4304], ["O", 0.634, 0.3971, 0.5717], ["O", 0.3277, 0.1124, 0.1449], ["O", 0.5597, 0.7904, 0.3791], ["Hf", 0.6349, 0.4117, 0.0093], ["O", 0.5109, 0.1118, 0.4727], ["O", 0.4915, 0.5285, 0.0318], ["Hf", 0.3025, 0.2605, 0.0366], ["O", 0.4701, 0.0099, 0.7769]]}, "run_times": ["r²SCAN and HSE06 on the channel in our DFT code, 2 runs (3 to 12 atoms): 24 to 45 s each on 16 vCPUs (AMD EPYC, Intel Xeon).", "melt, quench and vibrations of the glass with PET-MAD, 6 runs (103 atoms): 2,058 to 2,235 s each on 4 vCPUs (AMD EPYC).", "r²SCAN relaxation of the glass in our DFT code, 6 runs (103 atoms): 117 to 565 s each on 16 vCPUs (AMD EPYC, Intel Xeon).", "levels of the glass in our DFT code, once with HSE06 and twice with dielectric-dependent PBE0, 6 runs (103 atoms): 446 to 1,844 s each on 16 vCPUs (AMD EPYC, Intel Xeon).", "melt and quench of the film with PET-MAD, 16 runs (130 atoms): 1,021 to 3,167 s each on 4 vCPUs (AMD EPYC, Intel Xeon).", "relaxation of the sheet on the film with PET-MAD and D3, 16 runs (166 atoms): 396 to 770 s each on 4 vCPUs (AMD EPYC, Intel Xeon).", "r²SCAN+rVV10 relaxation of the stack in our DFT code, 16 runs (166 atoms): 118 to 363 s each on 16 vCPUs (AMD EPYC, Intel Xeon)."]}